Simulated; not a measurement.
{"formula": "Ni8PtAs2", "space_group": "Cm", "property": "Bader charges", "method": {"name": "r²SCAN, with Bader's analysis of the density", "program": "our DFT code", "known_error": "In our tests on over 100 crystals, our DFT code's and VASP's mean charges of an element differed by 0.01 e in the median, and by about 0.3 e at most, in perchlorates, where our DFT code's match a calculation with all the electrons."}, "notes": ["Sites are numbered by element in the order of the structure's list, and are given only where an element's atoms differ by 0.05 e or more.", "A Bader charge is not an oxidation state: in a salt it's usually smaller, and in an alloy it also counts how the atoms share the space.", "Our own script averages the atoms' charges, and gives any maximum of the density on a bond between two like atoms of a non-metal or metalloid to those atoms.", "Electrons between the atoms, as in an electride, count as an atom's unless the density has a maximum there.", "The values leave out spin–orbit coupling."], "values": {"mean_charges_e": {"Ni": 0.12, "Pt": -0.67, "As": -0.13}, "charges_of_unlike_sites_e": {"Ni1": 0.14, "Ni2": 0.07, "Ni3": 0.14, "Ni4": 0.12, "Ni5": 0.11}, "mean_basin_volumes_Å3": {"Ni": 10.7, "Pt": 17.7, "As": 14.0}}, "structure": {"cell": {"a": 6.288, "b": 11.827, "c": 4.251, "beta": 123.67}, "sites": [["Ni", "2a", 0, 0, 0], ["Ni", "2a", 0.2413, 0, 0.7151], ["Ni", "4b", 0.1171, 0.3832, 0.9761], ["Ni", "4b", 0.2896, 0.1793, 0.1059], ["Ni", "4b", 0.3091, 0.3109, 0.6387], ["Pt", "2a", 0.538, 0, 0.4232], ["As", "4b", 0.0461, 0.1586, 0.3697]], "relaxed_in": "r²SCAN", "starting_structure": "a calculated one from the Alexandria database"}, "ground_state": {"method": "r²SCAN", "program": "our DFT code", "energy_above_hull_meV_per_atom": 101, "magnetic_order": "none"}, "run_times": {"this_property": ["Our DFT code, r²SCAN single point with Bader charges (11 atoms, 735 k-points): 83 s on 16 vCPUs (Intel Xeon)."]}}